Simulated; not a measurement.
{"material": "amorphous Hf₂Si₂O₅N₂", "defect": "Se in place of Si", "method": "These results are calculated by density functional theory, in the hybrid HSE06 unless a key names another functional. The film is modelled by 6 periodic cells, with no surface, which were chosen from 12 for a low energy, a wide gap and few dangling bonds. First the learned potential PET-MAD-S 1.6 quenched them from the melt at about 70 K/ps, with springs to keep hot anions from pairing. r²SCAN then aged each by keeping whichever of over 100 local disturbances lowered it, and r²SCAN+rVV10 relaxed it to zero stress. Plain r²SCAN then relaxed its atoms once more. Each site is a random Si atom of a cell. The film only relaxes about the defect, and isn't melted or annealed with it, so an impurity that was there during growth may be bonded otherwise. Our plane-wave PAW DFT code relaxed each charge at fixed volume and spin, first in r²SCAN (500 eV) from distorted starts and from the neighbouring charges' structures, and then in HSE06 (450 eV) from the best of those, at Γ. Spin–orbit coupling and zero-point motion are left out. Charged cells have Kumagai and Oba's correction, and vertical levels that of Gake et al., both in our own code, with the film's dielectric constants from perturbation theory in r²SCAN, at Γ in one to three of its cells.", "known_error": "In our tests, mostly on vacancies, H and main-group guests in oxides and nitrides, a site's thermodynamic level in HSE06 moved by 0.05 eV in VASP at the same structures (root mean square), by 0.2 in a cell four times as large, and by 0.2 with 60% more starts, which moved a mean of six sites by 0.1. Most hardly moved, and a few by 1 eV or more. Those starts moved HSE06's vertical levels by 0.4 eV, and formation energies in both HSE06 and r²SCAN by 0.2, apart from two sites in Si₃N₄. Where we compared them, HSE06's gaps of such cells lay from about 1.5 eV under measured ones (SiO₂ and AlN) to about 1 over (Nb₂O₅), so whether a level near an edge is in a real film's gap isn't settled.", "check_against_measurements": "We found no measured level of an identified defect in an amorphous nitride. In HSE06, eleven vertical levels in amorphous oxides were 0.9 eV from measured absorption, photoemission and detrapping energies (root mean square), which misses our bar of 0.6, though an absorption also has the attraction that these leave out. The error in a change was 1.2 eV, against 2.1 for predicting none. HSE06's thermodynamic levels in two silicate glasses failed against redox potentials in melts: under 80% of pairs were in order, and changes were worse than predicting none. A melt compensates each charge and these cells don't, and the errors follow the defect's charge, by about 1 eV for each unit.", "definitions": "A level is the Fermi level at which two relaxed charges are equal in energy, whatever barrier lies between them. A vertical level keeps the atoms of its first charge, and has no attraction between electron and hole. Each method's edges are its own highest filled and lowest empty levels of the same cell with nothing added. They can be tail states, and they and the film's own traps can lie on the miscoordinated atoms that a fast quench leaves. U is the level at which a charge gains an electron less that at which it loses one. It is given only at sites where every carrier is on or beside the defect, and the spin on the Se changes in both steps with no bond between anions made or broken, so its mean needn't be the difference of the mean levels. A carrier counts as spread if under about half of it lies in a sphere of 15 atoms' volume. So small a cell can't hold a shallow, hydrogen-like state. A state with no unpaired electron is spin-restricted. Each method has its own state of each charge, which is the lowest that it found, except that one with a spread carrier has to be 0.7 eV lower to count, and one with a carrier trapped elsewhere 0.5 eV. Charges that weren't tried can be lower, as the film itself can trap further carriers. A bond is any contact within 0.45 Å of the covalent radii's sum that no third atom bridges at over 80°. Formation energies have the Fermi level at the method's own valence edge, and exchange atoms with trigonal Se and Si. They leave out what the glass itself gained, where undoing the defect shows a gain. If the Se held all the change, its formal valence would be the charge plus 4. An atom's spin or share is that in its Voronoi cell.", "charges_tried": ["+2", "+1", "0", "−1"], "site": "6 of 6", "place_angstrom": [2.03, 2.91, 6.14], "bonds_of_the_Si_that_was_there_in_r2scan": "O at 1.65, O at 1.68, N at 1.69, N at 1.69 Å", "the_host_cells_atoms_by_number_of_bonds_in_r2scan": {"Hf": {"5": 5, "6": 11, "7": 4}, "N": {"3": 12, "4": 8}, "O": {"2": 18, "3": 31, "4": 1}, "Si": {"4": 18, "5": 2}}, "structure_before_relaxing_made_from_the_r2scan_host": {"lattice_angstrom": [[11.024, -0.077, -0.093], [-0.079, 11.324, 0.432], [-0.09, 0.417, 10.899]], "positions_angstrom": {"Hf1": [6.09, 1.53, 8.98], "Hf2": [8.43, 10.49, 3.09], "Hf3": [1.58, 3.59, 2.9], "Hf4": [5.06, 10.51, 1.46], "Hf5": [4.3, 9.34, 9.01], "Hf6": [10.62, 0.95, 1.78], "Hf7": [9.83, 2.17, 5.11], "Hf8": [8.04, 10.81, 10.85], "Hf9": [10.64, 4.67, 10.72], "Hf10": [9.04, 4.27, 2.69], "Hf11": [8.97, 3.08, 8.25], "Hf12": [4.2, 6.08, 1.06], "Hf13": [1.22, 7.35, 8.74], "Hf14": [5.39, 2.86, 1.69], "Hf15": [4.66, 0.62, 5.71], "Hf16": [7.58, 7.58, 1.77], "Hf17": [5.88, 6.02, 4.32], "Hf18": [6.83, 9.03, 6.54], "Hf19": [0.62, 0.16, 7.28], "Hf20": [3.32, 4.26, 9.53], "N21": [4.47, 4.18, 0.36], "N22": [9.35, 8.42, 0.52], "N23": [6.38, 4.64, 5.89], "N24": [2.34, 3.89, 4.8], "N25": [6.11, 8.58, 8.34], "N26": [2.77, 8.55, 7.94], "N27": [10.35, 4.59, 8.78], "N28": [3.22, 1.87, 6.71], "N29": [10.28, 10.21, 2.36], "N30": [0.1, 7.03, 10.56], "N31": [4.55, 11.36, 8.29], "N32": [3.53, 11.46, 4.35], "N33": [8.59, 0.63, 0.89], "N34": [2.95, 11.33, 1.57], "N35": [6.99, 7.4, 5.27], "N36": [7.08, 9.57, 1.71], "N37": [0.62, 6.29, 7.1], "N38": [1.99, 0.59, 9.16], "N39": [8.11, 6.02, 3.23], "N40": [8.09, 1.12, 8.86], "O41": [8.86, 3.36, 10.31], "O42": [8.59, 8.53, 3.56], "O43": [5.82, 3.94, 3.45], "O44": [9.76, 11.42, 6.86], "O45": [5.31, 10.02, 5.45], "O46": [4.89, 7.45, 10.23], "O47": [0.99, 9.53, 0.45], "O48": [0.25, 1.16, 10.98], "O49": [2.34, 5.95, 9.48], "O50": [0.98, 5.07, 1.56], "O51": [7.14, -0.26, 6.49], "O52": [7.63, 3.17, 1.69], "O53": [4.08, 6.22, 5.09], "O54": [8.42, 1.95, 6.56], "O55": [4.57, 9.25, 2.95], "O56": [1.57, 3.82, 7.44], "O57": [10.68, 3.61, 3.78], "O58": [8.69, 10.21, 8.87], "O59": [9.91, 6.76, 5.06], "O60": [10.83, 1.75, 8.39], "O61": [9.41, 0.84, 3.57], "O62": [9.27, 7.57, 8.9], "O63": [6.63, 5.94, 8.47], "O64": [1.45, 6.4, 4.51], "O65": [0.75, 8.58, 5.9], "O66": [3.11, 8.83, 5.13], "O67": [4.48, 4.62, 7.97], "O68": [5.93, 1.95, 5.16], "O69": [1.47, 3.31, 10.19], "O70": [11.08, 9.4, 8.26], "O71": [7.42, 7.37, 10.6], "O72": [0.76, 1.85, 5.85], "O73": [6.83, 3.38, 8.17], "O74": [10.47, 2.99, 1.45], "O75": [3.44, 2.48, 2.37], "O76": [6.36, 2.54, 10.73], "O77": [8.83, 8.86, 6.69], "O78": [1.34, 1.47, 2.88], "O79": [6.04, 11.15, 10.55], "O80": [9.16, 5.91, 11.56], "O81": [8.17, 3.26, 4.29], "O82": [3.55, 10.05, 10.79], "O83": [10.08, 3.82, 6.45], "O84": [5.72, 6.71, 2.21], "O85": [4.07, 2.23, 9.29], "O86": [0.35, 7.68, 2.18], "O87": [5.6, 0.86, 1.91], "O88": [3.16, 5.25, 2.84], "O89": [2.58, 7.16, 0.89], "O90": [2.0, 10.73, 6.64], "Si91": [8.4, 0.37, 7.3], "Si92": [9.38, 7.33, 10.55], "Si93": [3.4, 1.16, 8.24], "Si94": [4.08, 9.84, 4.34], "Si95": [0.16, 4.71, 7.44], "Si96": [0.42, 7.02, 5.6], "Si97": [2.19, 9.13, 6.43], "Si98": [6.04, 4.7, 7.55], "Si99": [2.28, 10.51, 0.27], "Si100": [2.82, 5.51, 4.44], "Si101": [0.88, 1.87, 9.71], "Si102": [1.08, 6.67, 1.13], "Si103": [9.5, 8.98, 8.13], "Si104": [6.31, 7.25, 9.37], "Si105": [10.78, 8.97, 1.37], "Si106": [2.92, 0.9, 2.57], "Si107": [7.98, 2.14, 0.44], "Si108": [8.48, 7.16, 4.46], "Si109": [6.6, 3.36, 4.82], "Se110": [2.03, 2.91, 6.14]}}, "gap_in_hse06_ev": 4.27, "gap_in_r2scan_ev": 3.34, "levels": [{"charges": "+2/+1", "above_valence_edge_in_hse06_ev": 1.64, "below_conduction_edge_in_hse06_ev": 2.64, "above_valence_edge_in_r2scan_ev": 0.73, "notes_on_hse06": ["Here a carrier lies mainly on the film's atoms beyond the defect's first neighbours at charge +1, in a trap that the film has anyway or that the defect made."]}, {"charges": "+1/0", "above_valence_edge_in_hse06_ev": 0.79, "below_conduction_edge_in_hse06_ev": 3.48, "above_valence_edge_in_r2scan_ev": 0.3, "notes_on_hse06": ["Here a carrier lies mainly on the film's atoms beyond the defect's first neighbours at charge +1, in a trap that the film has anyway or that the defect made."]}, {"charges": "0/−1", "above_valence_edge_in_hse06_ev": 2.35, "below_conduction_edge_in_hse06_ev": 1.93, "above_valence_edge_in_r2scan_ev": 1.57}, {"charges": "+2/0", "above_valence_edge_in_hse06_ev": 1.21, "below_conduction_edge_in_hse06_ev": 3.06, "above_valence_edge_in_r2scan_ev": 0.51}], "vertical_levels": [{"from_charge": "−1", "to_charge": "0", "above_valence_edge_in_hse06_ev": 0.36, "below_conduction_edge_in_hse06_ev": 3.91}], "states_in_hse06": [{"charge": "+2", "unpaired_electrons": 0, "lowest_of_the_charges_tried_at_fermi_levels": "below 1.21 eV", "formation_energy_in_r2scan_ev": 5.9, "correction_included_in_hse06_ev": 0.71, "bonds_of_the_added_Se": "N at 1.67, O at 1.68, N at 1.68, O at 1.70 Å", "unpaired_electrons_tried_in_either_method": [0], "starts": {"HSE06": 1, "r²SCAN": 12}, "largest_force_ev_per_angstrom": 0.047, "relaxed_positions_of_atoms_that_moved_over_0.15_angstrom": {"Hf3": [1.51, 3.56, 2.76], "Hf15": [4.91, 0.52, 5.69], "Hf19": [0.51, -0.05, 7.45], "O45": [5.44, 10.01, 5.33], "O62": [9.13, 7.51, 8.93], "O70": [11.01, 9.27, 8.31], "O74": [10.66, 2.97, 1.44]}}, {"charge": "+1", "unpaired_electrons": 1, "carriers": "some trapped elsewhere in the film", "formation_energy_in_r2scan_ev": 6.63, "correction_included_in_hse06_ev": 0.25, "bonds_of_the_added_Se": "O at 1.76, N at 1.76, N at 1.81 Å", "atoms_with_most_spin": [{"atom": "N35", "spin": 0.76, "from_the_added_atom_angstrom": 5.4, "bonds": "Si at 1.76, Hf at 2.14, Hf at 2.23 Å"}, {"atom": "N23", "spin": 0.12, "from_the_added_atom_angstrom": 3.5, "bonds": "Si at 1.69, Si at 1.72, Hf at 2.19 Å"}], "other_minima": [{"uncorrected_energy_over_this_in_hse06_ev": 0.62, "unpaired_electrons": 1, "carriers": "on or beside the defect"}], "unpaired_electrons_tried_in_either_method": [1], "starts": {"HSE06": 3, "r²SCAN": 24}, "largest_force_ev_per_angstrom": 0.032, "relaxed_positions_of_atoms_that_moved_over_0.15_angstrom": {"Hf2": [8.27, 10.56, 3.15], "Hf3": [1.27, 3.41, 2.97], "Hf6": [10.52, 0.84, 1.66], "Hf7": [9.69, 2.33, 4.96], "Hf9": [10.82, 4.58, 10.7], "Hf10": [8.94, 4.45, 2.59], "Hf15": [4.51, 0.6, 5.66], "Hf17": [5.42, 5.99, 4.26], "Hf19": [0.81, 0.62, 6.82], "Hf20": [3.35, 4.2, 9.71], "N23": [6.19, 4.75, 5.89], "N24": [2.22, 4.03, 4.77], "N28": [2.95, 1.84, 6.69], "N29": [10.09, 10.12, 2.38], "N30": [0.19, 6.88, 10.63], "N35": [6.81, 7.22, 5.31], "N39": [8.23, 6.26, 3.14], "O42": [8.19, 8.84, 4.19], "O43": [5.67, 3.99, 3.49], "O44": [10.0, 11.06, 7.17], "O46": [4.7, 7.45, 10.08], "O48": [0.03, 1.09, 10.81], "O49": [2.3, 5.8, 9.62], "O50": [1.21, 5.01, 1.68], "O51": [7.35, -0.35, 6.52], "O53": [3.83, 6.18, 5.44], "O54": [8.7, 1.76, 6.58], "O57": [10.5, 3.88, 3.74], "O58": [8.72, 10.05, 9.01], "O59": [9.81, 6.87, 5.12], "O60": [10.99, 1.85, 8.23], "O61": [9.3, 0.93, 3.49], "O62": [9.0, 7.35, 9.15], "O64": [1.28, 6.52, 4.42], "O67": [4.56, 4.56, 8.17], "O68": [5.78, 2.05, 5.3], "O70": [11.03, 8.78, 8.5], "O71": [7.05, 7.29, 10.77], "O72": [0.5, 1.75, 5.3], "O73": [6.96, 3.38, 8.04], "O77": [8.74, 8.56, 6.91], "O78": [1.29, 1.35, 2.72], "O81": [8.0, 3.4, 4.28], "O88": [3.51, 5.72, 3.04], "O90": [2.19, 10.72, 6.62], "Si91": [8.63, 0.19, 7.39], "Si92": [9.55, 7.21, 10.67], "Si100": [2.67, 5.72, 4.43], "Si103": [9.45, 8.71, 8.34], "Si109": [6.47, 3.45, 4.86], "Se110": [2.96, 3.61, 6.32]}}, {"charge": "0", "unpaired_electrons": 0, "carriers": "on or beside the defect", "lowest_of_the_charges_tried_at_fermi_levels": "above 1.21 eV and below 2.35 eV", "formation_energy_in_r2scan_ev": 6.93, "bonds_of_the_added_Se": "N at 1.73, O at 1.78, N at 1.80 Å", "unpaired_electrons_tried_in_either_method": [0, 2], "starts": {"HSE06": 1, "r²SCAN": 40}, "largest_force_ev_per_angstrom": 0.032, "relaxed_positions_of_atoms_that_moved_over_0.15_angstrom": {"Hf7": [9.81, 2.32, 4.96], "Hf10": [8.96, 4.38, 2.62], "Hf11": [9.1, 3.02, 8.22], "Hf15": [4.52, 0.57, 5.68], "Hf19": [0.82, 0.55, 6.92], "N28": [2.99, 1.83, 6.71], "O42": [8.51, 8.63, 3.65], "O44": [9.99, 11.05, 7.2], "O48": [0.12, 1.12, 10.85], "O49": [2.38, 5.91, 9.68], "O51": [7.34, -0.33, 6.52], "O54": [8.73, 1.77, 6.57], "O56": [1.75, 3.9, 7.58], "O57": [10.6, 3.83, 3.72], "O58": [8.71, 10.06, 9.0], "O60": [11.0, 1.85, 8.27], "O62": [9.01, 7.43, 9.07], "O67": [4.6, 4.61, 8.17], "O68": [5.8, 1.99, 5.3], "O70": [11.07, 8.86, 8.44], "O71": [7.24, 7.33, 10.79], "O72": [0.55, 1.66, 5.42], "O73": [6.98, 3.37, 8.1], "O77": [8.79, 8.67, 6.83], "O90": [2.22, 10.7, 6.66], "Si91": [8.61, 0.21, 7.38], "Si100": [2.76, 5.64, 4.33], "Si103": [9.48, 8.79, 8.27], "Se110": [3.0, 3.59, 6.34]}}, {"charge": "−1", "unpaired_electrons": 1, "carriers": "on or beside the defect", "lowest_of_the_charges_tried_at_fermi_levels": "above 2.35 eV", "formation_energy_in_r2scan_ev": 8.49, "correction_included_in_hse06_ev": -0.04, "bonds_of_the_added_Se": "O at 1.75, N at 1.76 Å", "atoms_with_most_spin": [{"atom": "Se110", "spin": 0.56}, {"atom": "N24", "spin": 0.16, "from_the_added_atom_angstrom": 1.8, "bonds": "Si at 1.76, Se at 1.76, Hf at 2.12 Å"}, {"atom": "N28", "spin": 0.11, "from_the_added_atom_angstrom": 2.7, "bonds": "Si at 1.69, Hf at 2.11, Hf at 2.17 Å"}], "unpaired_electrons_tried_in_either_method": [1], "starts": {"HSE06": 1, "r²SCAN": 26}, "largest_force_ev_per_angstrom": 0.033, "relaxed_positions_of_atoms_that_moved_over_0.15_angstrom": {"Hf1": [6.3, 1.4, 8.95], "Hf3": [1.19, 3.3, 2.96], "Hf4": [5.27, 10.5, 1.56], "Hf6": [10.62, 0.77, 1.61], "Hf7": [9.6, 2.48, 4.82], "Hf8": [8.29, 10.8, 10.94], "Hf9": [11.17, 4.35, 10.5], "Hf10": [8.71, 4.66, 2.67], "Hf12": [4.37, 6.32, 0.68], "Hf13": [1.39, 7.21, 8.92], "Hf15": [4.26, 0.75, 5.85], "Hf16": [7.44, 7.47, 1.6], "Hf17": [5.8, 6.2, 4.32], "Hf18": [6.9, 9.16, 6.61], "Hf19": [0.92, 1.14, 6.6], "Hf20": [3.43, 4.01, 9.71], "N21": [4.51, 4.33, 0.43], "N22": [9.45, 8.31, 0.57], "N23": [6.01, 4.69, 5.85], "N24": [2.28, 4.54, 4.3], "N27": [10.45, 4.48, 8.65], "N28": [2.93, 1.83, 7.08], "N29": [10.19, 10.04, 2.41], "N30": [0.07, 6.56, 10.76], "N34": [3.19, 11.18, 1.61], "N35": [6.79, 7.41, 5.51], "N36": [7.26, 9.5, 1.78], "N38": [2.19, 0.32, 9.39], "N39": [7.94, 6.42, 3.37], "N40": [8.33, 1.03, 8.82], "O41": [9.03, 3.38, 10.31], "O42": [8.36, 9.09, 4.5], "O43": [5.62, 4.0, 3.38], "O44": [10.41, 11.06, 7.34], "O45": [5.16, 10.17, 5.8], "O46": [4.41, 7.17, 9.53], "O47": [1.16, 9.45, 0.73], "O48": [-0.08, 0.84, 10.71], "O49": [1.93, 5.24, 9.44], "O50": [1.37, 4.75, 1.53], "O51": [7.72, -0.34, 6.46], "O53": [3.93, 6.58, 4.71], "O54": [9.13, 1.69, 6.56], "O55": [4.87, 9.4, 3.21], "O56": [1.27, 3.8, 6.77], "O57": [10.36, 4.03, 3.53], "O58": [8.87, 10.02, 9.05], "O59": [9.79, 6.94, 5.1], "O60": [11.18, 1.86, 8.27], "O61": [9.38, 0.97, 3.46], "O62": [8.77, 7.3, 9.36], "O64": [1.25, 6.93, 4.47], "O65": [0.57, 8.86, 6.02], "O66": [2.97, 9.0, 5.13], "O67": [4.54, 4.39, 8.14], "O68": [5.7, 2.01, 5.29], "O69": [1.63, 2.86, 10.3], "O70": [10.97, 8.46, 8.74], "O71": [6.4, 7.26, 10.8], "O72": [0.56, 2.13, 4.88], "O73": [6.99, 3.32, 7.96], "O74": [10.76, 2.8, 1.37], "O76": [6.49, 2.6, 10.62], "O77": [8.75, 8.44, 7.05], "O78": [1.39, 1.22, 2.63], "O79": [6.26, 11.16, 10.65], "O80": [8.71, 6.19, 11.84], "O81": [7.86, 3.41, 4.28], "O82": [3.78, 9.79, 10.89], "O83": [9.79, 4.06, 6.3], "O84": [5.58, 6.8, 2.25], "O85": [4.25, 2.08, 9.52], "O86": [0.46, 7.47, 2.08], "O87": [5.75, 0.9, 1.92], "O88": [2.8, 6.5, 2.34], "O89": [2.47, 6.96, 0.06], "O90": [2.1, 10.93, 6.58], "Si91": [8.96, 0.11, 7.41], "Si92": [9.57, 7.16, 10.78], "Si93": [3.46, 1.07, 8.48], "Si94": [4.12, 9.95, 4.51], "Si95": [0.01, 4.84, 7.22], "Si96": [0.27, 7.31, 5.7], "Si97": [2.06, 9.31, 6.45], "Si99": [2.5, 10.28, 0.38], "Si100": [2.58, 6.24, 3.94], "Si101": [0.95, 1.49, 9.69], "Si102": [1.38, 6.42, 1.19], "Si103": [9.4, 8.56, 8.48], "Si104": [6.04, 7.19, 9.18], "Si105": [10.85, 8.8, 1.45], "Si108": [8.31, 7.46, 4.74], "Si109": [6.28, 3.42, 4.8], "Se110": [2.76, 4.27, 5.97]}}]}